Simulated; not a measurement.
{"series": "Knocking atoms off a rearranged form of amorphous InGaZnO₄ with OH, then modified (OH replaced by F: 2 in the cell, or 1.7 per nm²), along the normal", "what_changes": "the kicked atoms", "about": "These values are gathered from the members' own records, and the series may have further members that aren't given here. A pair of members is compared in the methods that have both. The methods disagree on it if two put it in opposite orders, each by more than any stated margin, and it's otherwise too close to tell if one is within that margin. Signs are counted likewise. A percentage is null where the mean size is within the margin. Agreement between methods doesn't show that they're right.", "quantities": [{"quantity": "the least kick that takes it off, in eV", "methods_and_checks": ["Molecular dynamics in r²SCAN in VASP, on few k-points, with each threshold found to within 3%. Where surfaces are compared, each has one site, chosen for its few bonds to the host, and beside a foreign atom if any is. It needn't be the easiest site. A group's atoms all get the same velocity, and the threshold for a recoil of just one of them could be quite different. A sample was searched again in other functionals. Three thresholds in r²SCAN were checked against electron-beam damage. A threshold's largest part is the energy to free an atom, which was checked by 24 elements' cohesive energies, without zero-point or spin–orbit terms. In r²SCAN those are a mean of 0.36 eV (6%) off, and the differences between elements 0.51 eV (25%), of which 94% have the right sign. The three thresholds meet the marks that were set beforehand, and those differences miss theirs, of 20%. Neither check has a surface of this sort, so it's unchecked."], "members": [{"member": "F from atom 101, with 1 bond to In", "note": "Its own record lists doubts.", "r²SCAN": 5.72}, {"member": "InF from atom 69, with 5 bonds to O", "note": "InF(OH)₂ leaves. Its own record lists doubts.", "r²SCAN": 9.19}]}, {"quantity": "the frozen removal energy, in eV", "methods_and_checks": ["In VASP, on few k-points. The energy to take the kicked atoms far away with every atom frozen, theirs and the slab's, as single points on the r²SCAN structure. The slab and the free atoms are each neutral, and each the lowest that a few starting spins led to. The other methods start from r²SCAN's electronic states, and only rVV10 has long-range dispersion. Nothing relaxes, so it's more than a desorption energy. It can't be measured."], "members": [{"member": "F from atom 101, with 1 bond to In", "note": "Its own record lists doubts.", "r²SCAN": 5.2, "r²SCAN+rVV10": 5.24, "PBEsol": 5.25, "RPBE": 4.83, "HSE06": 5.09}, {"member": "InF from atom 69, with 5 bonds to O", "note": "Its own record lists doubts.", "r²SCAN": 8.31, "r²SCAN+rVV10": 8.64, "PBEsol": 7.83, "RPBE": 6.22, "HSE06": 8.52}], "agreement": {"margin": 0.1, "all methods": {"on_each_member's_sign": {"agree": 2, "disagree": 0}, "on_each_pair's_order": {"agree": 1, "disagree": 0}}, "r²SCAN+rVV10 against r²SCAN": {"on_each_member's_sign": {"agree": 2, "disagree": 0}, "on_each_pair's_order": {"agree": 1, "disagree": 0}, "mean_difference": 0.185, "mean_absolute_difference_as_percent_of_the_mean_size": 2.7, "mean_absolute_difference_in_changes_between_members_as_percent_of_their_mean_size": 9.3}, "PBEsol against r²SCAN": {"on_each_member's_sign": {"agree": 2, "disagree": 0}, "on_each_pair's_order": {"agree": 1, "disagree": 0}, "mean_difference": -0.215, "mean_absolute_difference_as_percent_of_the_mean_size": 3.9, "mean_absolute_difference_in_changes_between_members_as_percent_of_their_mean_size": 17.0}, "RPBE against r²SCAN": {"on_each_member's_sign": {"agree": 2, "disagree": 0}, "on_each_pair's_order": {"agree": 1, "disagree": 0}, "mean_difference": -1.23, "mean_absolute_difference_as_percent_of_the_mean_size": 18.2, "mean_absolute_difference_in_changes_between_members_as_percent_of_their_mean_size": 55.3}, "HSE06 against r²SCAN": {"on_each_member's_sign": {"agree": 2, "disagree": 0}, "on_each_pair's_order": {"agree": 1, "disagree": 0}, "mean_difference": 0.05, "mean_absolute_difference_as_percent_of_the_mean_size": 2.4, "mean_absolute_difference_in_changes_between_members_as_percent_of_their_mean_size": 10.3}}}]}